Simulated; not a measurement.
{"material": "amorphous Ta₈₀Ti₁₃Si₇ oxide", "nominal_atomic_percent": {"O": 70.59, "Si": 2.06, "Ta": 23.53, "Ti": 3.82}, "how_its_cells_were_made": "The learned potential PET-MAD-S 1.6 cooled 6 melts of about 102 atoms (starting temperature 4000 to 4500 K) at 87 to 99 K/ps, with its pressure corrected to DFT's, to 45% of their starting temperature, and then to 300 K in a few ps. VASP, in r²SCAN+rVV10 without spin, then relaxed each glass's atoms and volume at 0 K. Springs kept the hot anions from pairing. So fast a quench leaves more disorder than a real glass has, and the composition may really crystallise or unmix.", "cell": "Number 2 of 6. One cell's values scatter about the glass's.", "atoms_in_the_cell": {"O": 72, "Si": 2, "Ta": 24, "Ti": 4}, "structure": {"method": "A learned potential's quench, last relaxed in r²SCAN+rVV10 by our DFT code.", "cubic_cell_side_angstrom": 11.341, "positions_angstrom": {"O": [[1.64, 5.52, 6.24], [0.89, 4.27, 3.99], [5.78, 11.12, 7.79], [10.13, 3.4, 8.08], [4.93, 6.83, 3.22], [1.0, 10.55, 0.7], [7.83, 7.49, 9.54], [2.39, 6.14, 3.17], [0.78, 1.65, 10.87], [7.99, 8.13, 3.11], [8.77, 6.74, 7.12], [8.66, 7.68, 0.51], [5.72, 2.48, 5.48], [2.78, 0.79, 6.94], [3.29, 7.8, 5.73], [3.69, 10.52, 0.56], [3.57, 1.13, 3.78], [7.2, 11.27, 5.38], [4.1, 4.62, 8.34], [10.2, 1.19, 1.29], [6.58, 4.66, 7.21], [8.66, 5.54, 3.23], [7.15, 2.75, 9.96], [2.2, 7.51, 8.36], [5.05, 2.01, 1.66], [7.7, 2.13, 1.09], [9.49, 9.22, 8.36], [10.65, 4.02, 2.14], [8.33, 4.9, 9.19], [6.81, 6.14, 1.29], [4.68, 3.28, 10.77], [5.77, 6.14, 9.99], [1.73, 6.79, 0.83], [2.67, 8.74, 2.32], [5.94, 0.29, 10.99], [7.97, 1.87, 7.58], [1.2, 2.92, 7.39], [8.81, 9.17, 5.39], [0.66, 10.74, 9.58], [6.12, 4.09, 3.25], [2.4, 5.4, 10.1], [0.26, 5.8, 8.63], [5.02, 2.15, 7.8], [1.49, 4.14, 0.93], [3.3, 0.88, 9.93], [1.34, 1.86, 2.35], [6.75, 6.36, 4.98], [5.01, 8.13, 0.8], [9.56, 1.12, 9.73], [10.34, 4.78, 5.82], [6.8, 9.29, 11.05], [4.1, 5.7, 0.73], [10.79, 8.76, 2.41], [0.13, 8.07, 6.34], [4.34, 5.38, 5.57], [6.14, 10.25, 2.54], [6.86, 1.55, 3.4], [9.61, 10.05, 11.13], [5.91, 8.95, 4.95], [10.1, 3.4, 10.97], [8.68, 10.99, 3.1], [1.26, 1.65, 5.0], [10.91, 6.34, 3.47], [9.34, 2.71, 3.89], [10.63, 6.27, 1.02], [3.15, 3.23, 5.88], [1.39, 10.86, 3.53], [3.35, 10.04, 8.75], [3.65, 3.74, 3.4], [5.84, 7.27, 7.37], [2.34, 8.56, 10.6], [10.99, 7.77, 10.19]], "Si": [[2.06, 2.09, 6.32], [1.93, 1.05, 3.62]], "Ta": [[0.77, 5.55, 1.97], [9.66, 8.31, 6.78], [2.66, 4.78, 4.55], [0.11, 4.48, 7.37], [5.48, 10.11, 0.82], [9.0, 3.02, 9.54], [0.26, 2.67, 0.97], [4.03, 0.4, 8.3], [7.42, 9.8, 4.11], [6.12, 2.07, 0.04], [3.61, 7.14, 1.85], [10.74, 0.19, 10.8], [4.95, 3.92, 6.86], [9.59, 7.35, 2.27], [8.58, 1.45, 2.65], [5.07, 2.35, 3.49], [6.67, 5.8, 3.19], [4.23, 4.98, 10.27], [10.14, 4.46, 3.98], [5.23, 7.33, 5.68], [1.39, 7.01, 10.03], [2.39, 10.46, 10.4], [6.77, 7.37, 11.2], [6.62, 1.15, 6.72]], "Ti": [[9.38, 8.54, 10.18], [7.41, 6.06, 8.25], [1.82, 7.33, 6.65], [1.11, 9.66, 2.24]]}}, "density": {"method": "The volume that VASP's r²SCAN+rVV10 gave after the learned potential's quench.", "known_error": "It was 4% from the measured density (root mean square) in 45 oxide glasses and dense films.", "g_per_cm3": 6.54}, "thermal_conductivity": {"method": "Calculated by the harmonic theory of Allen and Feldman, in r²SCAN+rVV10 without spin, by our plane-wave PAW DFT code. That relaxed the cell's atoms again at its volume, to 0.003 eV/Å, and found its force constants by perturbation theory, at 500 eV and Γ. They were interpolated to 4×4×4 wavevectors, with the long-ranged forces of the Born charges. A mode's diffusivity sums its couplings to the others by the heat flux, and we gave that sum's delta function a Gaussian's standard deviation of 1.1 meV, which is four spacings of the lower half of the modes. The modes have Bose–Einstein statistics, and the structure is frozen at every temperature. Anharmonicity, the long free paths of sound waves, any electrons' heat and a film's interfaces are left out.", "known_error": "It usually reads low, and it failed its check on films. For about 55 bulk oxide glasses at room temperature, it gave a median 0.8 of the measured value, and 0.65 to 1.1 for eight in ten. About a quarter of those were measured as diffusivities, which we multiplied by our own heat capacities. For 19 oxide and nitride films the median was 0.8 too, but that range was 0.5 to 1.6, and it predicted the changes between one laboratory's films no better than assuming none. In–Zn and In–Ga–Zn oxides read 0.45 to 0.75, and no oxide of Hf or Zr could be checked. Other temperatures are nearly unchecked, and the cold values can be much lower still, as Si₃N₄'s was at 100 K.", "at_300_k_w_per_m_k": 0.653, "along_x_y_and_z_at_300_k_w_per_m_k": [0.721, 0.617, 0.62], "by_temperature_w_per_m_k": {"100 K": 0.342, "150 K": 0.46, "200 K": 0.545, "250 K": 0.607, "300 K": 0.653, "400 K": 0.713, "500 K": 0.749, "600 K": 0.771}}, "dielectric_response": {"method": "Perturbation theory in r²SCAN+rVV10 by our DFT code, on a shifted 2×2×2 mesh, with the ions' part from the harmonic modes at Γ. One soft mode can dominate that part in a cell.", "known_error": "These weren't themselves checked against measurements. In 356 oxide cells both constants were a median 2% above those of a method in VASP, whose static constant erred by about 25% against measured oxides. That one was 1.6 to 1.8 times too high for five of nine films with much La or Zr, and only 0.4 to 0.6 of the four highest measured constants, those of Nb₂O₅, SrTa₂O₆, LaLuO₃ and a bismuth borate.", "electronic_dielectric_constant": 4.1, "static_dielectric_constant": 18.8, "mean_born_charges_e": {"O": -2.44, "Si": 4.01, "Ta": 6.17, "Ti": 4.97}}, "run_times": ["r²SCAN+rVV10 relaxation, perturbation theory with a field and Allen–Feldman sums in our DFT code (102 atoms): 728 s on 16 vCPUs (AMD EPYC)."]}